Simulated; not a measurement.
{"formula": "Pd3Zn8", "space_group": "C2/m", "property": "Bader charges", "method": {"name": "r²SCAN, with Bader's analysis of the density", "program": "our DFT code", "known_error": "In our tests on over 100 crystals, our DFT code's and VASP's mean charges of an element differed by 0.01 e in the median, and by about 0.3 e at most, in perchlorates, where our DFT code's match a calculation with all the electrons."}, "notes": ["Sites are numbered by element in the order of the structure's list, and are given only where an element's atoms differ by 0.05 e or more.", "A Bader charge is not an oxidation state: in a salt it's usually smaller, and in an alloy it also counts how the atoms share the space.", "Our own script averages the atoms' charges, and gives any maximum of the density on a bond between two like atoms of a non-metal or metalloid to those atoms.", "Electrons between the atoms, as in an electride, count as an atom's unless the density has a maximum there."], "values": {"mean_charges_e": {"Pd": -0.66, "Zn": 0.25}, "charges_of_unlike_sites_e": {"Zn1": 0.22, "Zn2": 0.2, "Zn3": 0.28, "Zn4": 0.3}, "mean_basin_volumes_Å3": {"Pd": 17.6, "Zn": 12.5}}, "structure": {"cell": {"a": 8.811, "b": 3.747, "c": 9.478, "beta": 102.13}, "sites": [["Pd", "2a", 0, 0, 0], ["Pd", "4i", 0.0988, 0, 0.6446], ["Zn", "4i", 0.1788, 0, 0.2747], ["Zn", "4i", 0.2732, 0, 0.9094], ["Zn", "4i", 0.3684, 0, 0.5437], ["Zn", "4i", 0.454, 0, 0.1795]], "relaxed_in": "r²SCAN", "starting_structure": "a calculated one from the Alexandria database"}, "ground_state": {"method": "r²SCAN", "program": "our DFT code", "energy_above_hull_meV_per_atom": 7, "magnetic_order": "none"}, "run_times": {"this_property": ["Our DFT code, r²SCAN single point with Bader charges (11 atoms, 588 k-points): 18 s on 16 vCPUs (AMD EPYC)."]}}